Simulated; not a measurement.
{"formula": "Nb5Ga3", "space_group": "I4/mcm", "property": "relaxed structure and ground state", "method": {"name": "PBEsol", "program": "dft", "in_general": "The crystal is relaxed with density functional theory in a plane-wave PAW code, using PBEsol, a GGA functional, with spin. DFT starts from a learned potential's guess (PET-MAD or PET-OMat) where that lies near the starting structure, and from the starting structure too where the guess goes far. A few collinear magnetic orders are tried wherever a moment survives, and the relaxation keeps the starting symmetry unless such an order lowers it. All this is at 0 K, for perfectly ordered crystals, without zero-point energy, spin–orbit coupling, a Hubbard U or long-range dispersion forces."}, "values": {"volume_Å3_per_atom": 16.45, "density_g_per_cm3": 8.5, "formation_energy_eV_per_atom": -0.37, "band_gap_eV": 0.0, "magnetic_order": "none"}, "structure": {"cell": {"a": 10.245, "c": 5.015}, "sites": [["Nb", "4b", 0, 0.5, 0.25], ["Nb", "16k", 0.0761, 0.2209, 0], ["Ga", "4a", 0, 0, 0.25], ["Ga", "8h", 0.1654, 0.6654, 0]], "relaxed_in": "PBEsol", "starting_structure": "a calculated one from the Alexandria database", "before_relaxation": {"space_group": "I4/mcm", "cell": {"a": 10.311, "c": 5.068}, "sites": [["Nb", "4b", 0, 0.5, 0.25], ["Nb", "16k", 0.0754, 0.2207, 0], ["Ga", "4a", 0, 0, 0.25], ["Ga", "8h", 0.1652, 0.6652, 0]]}}, "notes_on_the_results": {"notes": ["Relaxed Nb₅Ga₃: space group I4/mcm, 16 atoms in the primitive cell, 16.45 Å³ per atom, 8.50 g/cm³", "Neighbours: Nb1 has 10 Nb (2 at 2.51 and 8 at 3.22 Å) and 4 Ga at 2.70 Å. Nb2 has 6 Ga at 2.70 to 2.91 Å and 9 Nb at 2.94 to 3.39 Å. Ga1 has 2 Ga at 2.51 Å and 8 Nb at 2.70 Å. Ga2 has 10 Nb at 2.70 to 2.91 Å.", "Formation energy: −0.370 eV per atom, from bcc Nb (space group Im-3m) and α-Ga (space group Cmce).", "Magnetism: no moments. No lower state came from starting with parallel spins.", "Band gap (PBEsol): none, so it is a metal. The density of states at the Fermi level, averaged over about 0.1 eV, is 0.59 per eV per atom."]}, "run_times": {"this_calculation": ["The learned potential PET-MAD, first guess at the structure, which DFT may not use (16 atoms): 9 s on 4 vCPUs (Intel Xeon).", "PBEsol single point, 5 runs (16 atoms): from 7 s (160 k-points, light settings) to 14 s (320 k-points) on 4 vCPUs (AMD EPYC), summing to 55 s.", "PBEsol relaxation (16 atoms, 160 k-points, 6 steps): 6 s on 16 vCPUs (AMD EPYC).", "PBEsol single point with band energies (16 atoms, 160 k-points, bands at 129 k-points): 13 s on 16 vCPUs (Intel Xeon).", "Together these used 9.3 vCPU-minutes."]}}